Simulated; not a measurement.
{"formula": "Cs2CrSe2S", "space_group": "C2/c", "property": "refractive index and optical absorption", "method": {"name": "r²SCAN+rVV10 by independent particles, moved to HSE06's gap, without excitons, local fields, phonons or spin–orbit coupling", "program": "dft", "known_error": "We have no test on magnets, and in our tests on 54 other crystals with direct gaps over 1.2 eV, it missed the refractive index measured below the gap by 3% on average."}, "notes": ["HSE06 can open a false gap in a magnetic chalcogenide, pnictide or intermetallic compound of V, Cr, Fe, Co or Ni that is really a metal, or make a real gap far too wide: in one of our tests three times the measured one.", "The onsets share the error of HSE06's gap. In our tests on 44 magnetic insulators of 3d metals, HSE06 missed the measured gap, mostly an edge of absorption, by 0.7 eV on average, and was usually too wide.", "The remaining notes are on the crystal's structure and ground state.", "Without a U, the gap in r²SCAN+rVV10 of a compound with moments on an open d shell can be several times too narrow.", "r²SCAN+rVV10 can choose the wrong magnetic order, or give one to a crystal that really has none."], "caution": "Some of these results are doubtful; see the notes after them.", "structure": {"cell": {"a": 12.772, "b": 8.946, "c": 6.853, "beta": 95.83}, "sites": [["Cs", "8f", 0.1519, 0.149, 0.1966], ["Cr", "4e", 0, 0.577, 0.25], ["Se", "8f", 0.1239, 0.4643, 0.4876], ["S", "4e", 0, 0.8204, 0.25]], "relaxed_in": "r²SCAN+rVV10", "starting_structure": "a calculated one, made by putting other elements into a structure from the Materials Project or the Crystallography Open Database and relaxing it with the learned potential PET-OMat"}, "values": {"refractive_index_at_long_wavelengths": 2.59, "electronic_permittivity": 6.73, "refractive_index_at_589_nm": 2.72, "refractive_index_at_589_nm_by_polarisation": {"at 30° from a": 2.53, "along b": 2.67, "at 36° from c": 2.94}, "birefringence_at_long_wavelengths": 0.596, "birefringence_at_589_nm": 0.416, "abbe_number": null, "onset_of_direct_absorption_at_1_per_μm_eV": 0.85, "onset_above_band_gap_eV": 0.04, "onset_of_direct_absorption_at_10_per_μm_eV": 1.89, "direct_absorption_at_589_nm_per_μm": 8.0, "efficiency_of_an_ideal_solar_cell_0.5_μm_thick_by_direct_absorption_percent": 25.3}, "ground_state": {"method": "r²SCAN+rVV10", "program": "dft", "energy_above_hull_meV_per_atom": 74, "magnetic_order": "ferromagnetic"}, "notes_on_the_results": {"notes": ["Every transition is moved up by 0.44 eV, which makes the least direct gap 0.82 eV, as in HSE06. That is also its band gap, to within 0.02 eV.", "The transition across r²SCAN+rVV10's least direct gap, at Γ, is weak: its Kane energy 2|p|²/m is 0.17 eV, as a mean over polarisations. The first transition at that point whose mean Kane energy is 1 eV or more lies 1.85 eV higher.", "Some polarisation reaches 1 per μm at 0.82 eV, and at 0.92 eV all of them do, a spread of 0.10 eV. The first polarisation lies nearly perpendicular to the ab plane and the last at 12° from a, 83° apart.", "Up to 8 eV, the mean ε₂, smoothed by 0.1 eV, has peaks of 4.6 at 2.6 eV, 4.9 at 3.8 eV, 4.7 at 4.3 eV and 4.7 at 6.2 eV.", "Light of 589 nm lies above the direct gap, so the index there is the real part of a complex one, which we haven't tested and which can change fast with the wavelength. The mean index doesn't rise from 656 nm to 486, where it is 2.60 and 2.55, so it has no Abbe number.", "Sunlight (AM1.5G) offers 53.8 mA/cm² above the band gap of 0.81 eV, of which a film 500 nm thick on a mirror, with no reflection at its front, absorbs 52.2. With only the radiative loss of a perfect absorber with that gap, a film's efficiency would be 25.3%. That is as uncertain as the absorption near the edge.", "The shift exceeds the gap that it corrects, so the strength of the absorption near the edge is uncertain. Where that absorption is strong, the index is uncertain too, even at long wavelengths. In a magnet one shift for all transitions is crude, and those within an ion's own shell, which colour many such crystals, are missing."]}, "run_times": {"this_property": ["HSE06 single point with band energies (12 atoms, 3×3×3 k-mesh, bands at 7 k-points, spin-polarised): 87 s on 16 vCPUs (Intel Xeon).", "PBEsol+U single point, 5 runs (12 atoms, 9 k-points, spin-polarised): 17 to 32 s each on 4 vCPUs (Intel Xeon), summing to 1.9 min.", "PBEsol+U search for the lowest filling of the orbitals (12 atoms, 9 k-points, spin-polarised, light settings): 21 s on 4 vCPUs (Intel Xeon).", "HSE06 single point (12 atoms, 3×3×3 k-mesh, spin-polarised): 52 s on 16 vCPUs (Intel Xeon).", "r²SCAN+rVV10 single point with independent-particle optics (12 atoms, 120 k-points, 60-point k-mesh for the optics, 150 bands, k·p interpolation between the k-points, spin-polarised): 1.8 min on 16 vCPUs (Intel Xeon).", "r²SCAN+rVV10 single point with independent-particle optics (12 atoms, 120 k-points, 1 k-point for the optics, 27 empty bands, spin-polarised): 66 s on 16 vCPUs (Intel Xeon).", "Together these used 92 vCPU-minutes."]}}